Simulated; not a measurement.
{"formula": "Ti3Pd2Cu", "space_group": "Cmmm", "property": "relaxed structure and formation energy", "method": {"name": "r²SCAN", "program": "dft", "known_error": "On alloys and other crystals with few anions or none in our tests, it missed measured formation enthalpies by 0.05 eV per atom and volumes by 1.5% on average. Its competing phases and elements may have used any of our builds. Put on one zero, their energies agreed within 0.13 meV per atom in nine of ten, but about one magnetic run in fifty ended in another state."}, "notes": ["A learned potential took the relaxation's first steps, and DFT finished it. No distortion of lower symmetry was looked for, except any that an order of spins or orbitals brings, so the crystal may be unstable against one.", "The hull is built from a list of measured and predicted phases of these elements, in the same method. Most of those were relaxed by a learned potential and then loosely by DFT, which in a few left the potential's cell as it was.", "In our tests the cohesive energies of 22 transition metals missed by 0.4 eV per atom on average, and a compound carries its elements' errors in proportion.", "The states at the Fermi level are averaged over about 0.1 eV.", "A label such as Ti1 counts that element's sites, in the structure's order.", "The formation energy is relative to ω-Ti (lower in r²SCAN than its usual form), fcc Pd (ferromagnetic in r²SCAN, unlike the real metal; the moments lower that metal by about 10 meV per Pd atom) and fcc Cu.", "Our list of phases has no other structure of this formula, so none was compared.", "r²SCAN can give a metal moments that are too large, or that the real one lacks, and can choose the wrong order."], "values": {"formation_energy_eV_per_atom": -0.388, "energy_above_hull_meV_per_atom": 66, "cohesive_energy_eV_per_atom": 4.75, "band_gap_eV": 0.0, "states_at_fermi_level_per_eV_per_atom": 0.77, "unenhanced_sommerfeld_coefficient_mJ_per_K2_per_mol_of_atoms": 1.83, "density_g_per_cm3": 7.75, "volume_Å3_per_atom": 15.0, "magnetic_order": "antiferromagnetic", "kind_of_order_is_decided_in_this_method": true, "net_moment_μB_per_formula_unit": 0.0, "dimensions_of_bonding": 3, "is_polar": false, "nearest_neighbours_Å": {"Ti–Cu": 2.74, "Ti–Pd": 2.74}, "neighbours": {"Ti1": "4 Pd at 2.74 Å, 4 Cu at 2.76 Å and 4 Ti at 2.76 Å [cuboctahedron]", "Ti2": "2 Cu at 2.74 Å, 6 Pd (4 at 2.76 and 2 at 2.81 Å) and 4 Ti (2 at 2.76 and 2 at 2.83 Å) [cuboctahedron]", "Pd": "8 Ti (2 at 2.74, 4 at 2.76 and 2 at 2.81 Å), 2 Cu at 2.76 Å and 2 Pd at 2.83 Å [cuboctahedron]", "Cu": "8 Ti (4 at 2.74 and 4 at 2.76 Å) and 4 Pd at 2.76 Å [cuboctahedron]"}, "shortest_distances_of_other_pairs_Å": {"Cu–Cu": 3.88}, "lowest_mixture_of_other_formulas": [{"formula": "Ti2Pd", "space_group": "I4/mmm", "share_of_atoms": 0.5, "formation_energy_eV_per_atom": -0.453, "structure_is_from": "the Materials Project"}, {"formula": "TiPdCu", "space_group": "Pnma", "share_of_atoms": 0.5, "formation_energy_eV_per_atom": -0.456, "structure_is_by_analogy": true}], "energy_above_that_mixture_meV_per_atom": 66}, "structure": {"cell": {"a": 3.923, "b": 11.841, "c": 3.876}, "sites": [["Ti", "2a", 0, 0, 0], ["Ti", "4i", 0, 0.336, 0], ["Pd", "4j", 0, 0.1638, 0.5], ["Cu", "2c", 0.5, 0, 0.5]], "relaxed_in": "r²SCAN", "before_relaxation": {"source": "a calculated one from the Alexandria database", "space_group": "Cmmm", "cell": {"a": 3.925, "b": 11.894, "c": 3.909}, "sites": [["Ti", "2a", 0, 0, 0], ["Ti", "4i", 0, 0.3353, 0], ["Pd", "4j", 0, 0.1628, 0.5], ["Cu", "2c", 0.5, 0, 0.5]]}}, "run_times": {"relaxation_and_ground_state": ["The learned potential PET-MAD, first guess at the structure, which DFT may not use (6 atoms): 13 s on 4 vCPUs (AMD EPYC).", "r²SCAN single point, 10 runs (6 atoms): from 9 s (480 k-points, light settings) to 23 s (972 k-points, spin-polarised) on 4 vCPUs (AMD EPYC), summing to 2.6 min.", "r²SCAN single point, 14 runs (spin-polarised): from 10 s (12 atoms, 240 k-points, light settings) to 1.7 min (24 atoms, 384 k-points) on 16 vCPUs, summing to 5.7 min.", "r²SCAN relaxation, 2 runs (spin-polarised, 6 steps): 10 s (6 atoms, 400 k-points) and 64 s (24 atoms, 100 k-points) on 16 vCPUs (AMD EPYC).", "r²SCAN single point with band energies (12 atoms, 768 k-points, bands at 204 k-points, spin-polarised): 64 s on 16 vCPUs (AMD EPYC).", "Together these used 2.3 vCPU-hours."]}}